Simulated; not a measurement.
{"property": "core-level binding energies and their shifts (XPS)", "molecule": "InCl3", "molecule_name": "indium trichloride", "structure_from": "One conformer of a single free molecule, which r²SCAN+rVV10 in our DFT code relaxed from the learned potential OrbMol's. Some such vapours are largely dimers, and some of these compounds may never have been made.", "series": ["Core levels of compounds of In, as free molecules, changing the ligands", "Core levels of the compounds MCl3, as free molecules, changing the central atom M"], "definition": "A binding energy is the energy that takes one electron out of that atom's core shell, with the other electrons relaxed and the nuclei held, as in the main line of an X-ray photoelectron spectrum (XPS). It counts from the vacuum level. A shift is this line less the other, so that a positive one is a higher binding energy. Its initial-state part is the change in the depth of the shell's Kohn–Sham level without a hole, and its final-state part is the rest, which is negative where the hole is better screened. Satellites, multiplets and vibrations are left out.", "method": "Plane-wave PAW DFT in VASP 6.6.1, in r²SCAN, HSE06, RPBE and PBEsol, all on that one structure, with a cutoff of 450 eV, real-space projectors, Gaussian smearing of 0.05 eV and a cube 14 Å wide, with the Coulomb kernel cut off. The PAW files are In_d and Cl_GW. Each energy is the difference of two self-consistent total energies, with and without the hole (ΔSCF). The hole is spherical and has no spin, and the rest of the core is frozen. The runs have no spin. The electron leaves the molecule. With a hole the bands' fillings are held, with few or no empty bands, so VASP's warnings of too few bands and of their order are expected. The energy is minimised until a step gains under 3 meV, or for at most 40 steps (twice, if those still gain over 30), in PBEsol from the ground state's orbitals, and then in each other functional from the last one's. That aims at the state which grows out of the ground state, though where the hole pulls an empty level down, electrons can drift into it. Charges are Bader's, from critic2, and count the hole's own. They're only a rough guide to a shift, since a hole makes its atom's basin swell, and the border between two atoms of one element moves easily.", "scale": "The calculation gives only differences, so each functional is made to match one measured line of each element, which no shift depends on: In 3d5/2 at 443.9 eV from the Fermi level in indium (as given by the X-Ray Data Booklet), with HSE06 made to match r²SCAN on InMe3 gas instead; Cl 2p3/2 at 207.39 eV in HCl gas (as given by Beach, 1985). ", "known_errors": "Our lab check was on free molecules. r²SCAN missed 90 measured shifts between two gases or two atoms of one by 0.14 eV on average, or 7% of their mean size (HSE06 by 0.16 eV, RPBE by 0.21 eV and PBEsol by 0.17 eV), and by 0.8 at most, and had the right sign in 86 of the 86 of 0.2 eV or more. That met our own marks. It didn't cover all of this molecule's elements. The scale of In is set in a metallic crystal, and carries over to other materials less well. On such scales r²SCAN's binding energies of gases were off from measurements by -0.1 to +0.1 eV for Sn, -1.2 to -0.3 eV for Ti, -1.1 to -0.3 eV for Cr, +0.3 to +0.4 eV for Fe and +0.2 to +0.9 eV for Co (at most 0.3%), and no other element was tested. A distance between such a line and another element's has that error too, and shifts between like compounds should be surer. On the molecules by which we chose the PAW files, r²SCAN's shifts differed on average from those of all-electron PySCF, whose whole core relaxes, by 0.04 eV for In (2%; 3 molecules; 0.08 eV in the final-state part alone) and 0.09 eV for Cl (3%; 7 molecules; 0.03 eV in the final-state part alone). A line also depends on its structure: bonds 0.02 Å shorter moved one molecule's Hf 4f by 0.22 eV.", "second_code": "PySCF repeated the shifts on the same structures, also with a spherical hole that has no spin, but always in the line's own shell, and with the whole core relaxed. Its r²SCAN has all electrons, scalar relativity (X2C), and Dyall's triple-zeta basis, with its core functions on the hole's atom. That missed 84 of our check's measured shifts by 0.14 eV on average, or 7%, where VASP's r²SCAN missed them by 0.13.", "lines": [{"line": "In 3d5/2", "atom": "In1", "which_is": "In bonded to 3 Cl", "atoms_like_it_with_itself": 1, "bond_lengths_ang": {"Cl": [2.3, 2.3, 2.3]}, "binding_energy_eV": {"r²SCAN": 453.29, "HSE06": 453.34, "RPBE": 453.05, "PBEsol": 453.15}, "shifts": [{"from": "free InMe3's In bonded to 3 C", "eV": {"r²SCAN": 2.8, "HSE06": 2.84, "RPBE": 2.66, "PBEsol": 2.65}, "initial-state_part_in_r²SCAN_eV": 2.69, "final-state_part_in_r²SCAN_eV": 0.11}], "that_shift_in_PySCF": {"eV": {"r²SCAN": 2.82}}, "in_r²SCAN": {"bader_charge_without_and_with_the_hole_e": [1.59, 1.96]}}, {"line": "Cl 2p3/2", "atom": "Cl2", "which_is": "Cl bonded to In", "atoms_like_it_with_itself": 3, "bond_lengths_ang": {"In": [2.3]}, "binding_energy_eV": {"r²SCAN": 205.93, "HSE06": 205.93, "RPBE": 205.83, "PBEsol": 205.96}, "shifts": [{"from": "free HCl's Cl bonded to H", "eV": {"r²SCAN": -1.46, "HSE06": -1.46, "RPBE": -1.55, "PBEsol": -1.43}, "initial-state_part_in_r²SCAN_eV": 0.0, "final-state_part_in_r²SCAN_eV": -1.46}], "that_shift_in_PySCF": {"eV": {"r²SCAN": -1.43}}, "in_r²SCAN": {"bader_charge_without_and_with_the_hole_e": [-0.53, 0.15]}}], "agreement_of_the_functionals": {"shifts_whose_sign_they_agree_on": 2, "shifts_whose_sign_they_disagree_on": 0, "their_mean_span": "0.16 eV, or 7% of the shifts' mean size"}, "structure": {"about": "In Å. The atoms with lines are numbered.", "atoms": ["In1 0.00 0.00 0.00", "Cl2 -2.06 0.67 -0.77", "Cl 0.50 -2.24 0.14", "Cl 1.55 1.57 0.63"]}, "run_times": ["a molecule's ground state and core hole in PySCF, in r²SCAN, 2 runs (4 atoms): 48 to 50 s each on 16 vCPUs (Intel Xeon)."]}